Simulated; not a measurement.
{"material": "amorphous SiO₂/largely crystalline HfO₂ with an oxide layer of 50% Ga and 50% Tc", "family": "dipole layers between amorphous silica and largely crystalline hafnia", "design": {"dopant": "Ga", "codopant": "Tc", "share": 50}, "added_cations_1e14_per_cm2": {"Ga": 3.63, "Tc": 3.63}, "method": "Learned potentials made this structure. NEP89 quenched the two films, and PET-MAD relaxed them, and then, with every mass set to 25 u, melted the middle of the stack at 5000 K, held it at 3200 K for 4.5 ps, cooled it to 1400 K in 9 ps and then to 100 K, and relaxed it. r²SCAN at 500 eV (PAW, Γ point, dipole correction) then relaxed it for up to 12 steps, towards 0.12 eV/Å. Atoms tagged 0 stayed where the potentials put them, and those tagged 2 moved as one body. The undoped stacks' and crystalline oxides' values were calculated beforehand in the DFT code, with the same PAW files. A threshold shift is the vacuum step of a blank, which is the same stack with a layer of HfO₂, less this stack's. In trials with Tc alone, no chain of bonds joined the silica to the hafnia in 8 of 11 cells. The shift of such a cell is that of two separate faces with the oxide between them, and not of a bonded gate stack.", "check_against_measurements": "This method missed its check: for six elements, differences between mean shifts were 0.32 V off, where 0.25 was allowed and predicting no change gives 0.44. That supports a large change's direction, and not its size. The other quantities are unchecked. No measured shift was compared for Ga. No measured shift was compared for Tc.", "limits": "There is no silicon channel, gate metal or fixed charge, and the layer was put at the interface by hand. The potentials have no explicit long-range electrostatics. PET-MAD's energies favour large dipoles more than r²SCAN's do, so it probably exaggerates differences between layers. The slab's free faces can set its gap. The melt's height is fixed by an assumed volume for each oxide, which the added thickness mostly repeats.", "note": "This is one small glass. Its step scatters from glass to glass by 0.6 to 1.2 V, depending on the layer, so only the mean of many is a prediction. A state's shares are as the DFT code divides it among the atoms, and another division would give other shares.", "zero_of_the_shifts": "The blank only adds HfO₂ to HfO₂, which should shift nothing, yet its vacuum step lies 0.26 ± 0.05 V from that of the stack with no layer, for an unknown cause. So the zero of these shifts is unsure by about that much, and those from the blank were mostly more negative than the measured ones. This layer's mean shift is negative from the blank and positive from the stack with no layer, so the calculation doesn't show which way it moves a threshold.", "threshold_shift_of_all_cells_V": {"mean": -0.066, "standard_error": 0.079, "cells": 108, "mean_from_the_stack_with_no_layer": 0.228}, "r2SCAN": {"vacuum_step_hafnia_less_silica_eV": -0.351, "slab_gap_eV": 1.194, "highest_filled_state_shares": {"Si": 0.0, "O": 0.94, "Hf": 0.04, "Tc": 0.01, "Ga": 0.02}, "lowest_empty_state_shares": {"Si": 0.01, "O": 0.5, "Hf": 0.0, "Tc": 0.49, "Ga": 0.0}, "threshold_shift_V": -1.566, "largest_force_left_eV_per_angstrom": 0.253, "dopants": {"Ga": {"effective_coordination_number": 4.09, "oxygen_bond_angstrom": 1.865, "share_of_its_oxygens_on_Si": 0.4, "share_of_its_oxygens_on_Hf": 0.47}, "Tc": {"effective_coordination_number": 3.86, "oxygen_bond_angstrom": 1.716, "share_of_its_oxygens_on_Si": 0.06, "share_of_its_oxygens_on_Hf": 0.25}}, "Si_O_Si_bridges": 44, "oxygens_on_one_Si": 7, "O_O_bonds": 0}, "structure_from_the_learned_potentials": {"cell_angstrom": [10.5, 10.5, 30.0], "elements": "Si Si O O Si O Si O O O O O Si O O O Si O O O O Si O O Si O O O O O Si O O O O O O Si O O Si O O O Si O O O O O O Si O Si O O O Si O Si Si O Si Si Si Si Si O Si O Si O O O O Hf O Hf O O Hf O O Hf Hf Hf O Hf Hf O Hf O O O O O O O O Hf Hf O O O Hf Hf O Hf O O O O O Hf O O Hf Hf O O O Hf O O O O O Hf O O O Hf Hf O O O O Hf Hf Hf O O O O O O O O O O O O O O O Tc O O Tc O O O Ga O Tc Ga O Tc Ga O Ga O", "tags": "1110110010101001010011110011100110001110111001110010000001111010000001102221222211111211211112222121222122122211211222111121112111222122112121211111111111111111111111111111", "positions_angstrom": [[0.352, 8.186, 10.394], [0.752, 5.208, 10.853], [9.466, 7.786, 9.664], [8.092, 8.083, 7.487], [0.237, 2.89, 8.83], [1.609, 1.557, 15.709], [3.524, 4.917, 7.513], [3.116, 3.634, 6.568], [1.426, 9.097, 9.545], [4.098, 6.416, 5.021], [4.224, 3.256, 11.179], [0.769, 2.7, 5.592], [3.561, 0.802, 11.906], [2.774, 8.664, 5.991], [2.64, 6.227, 7.154], [7.864, 1.873, 9.251], [5.498, 5.743, 5.653], [0.282, 4.4, 9.515], [1.29, 6.825, 5.065], [4.812, 10.078, 5.585], [3.874, 8.11, 9.707], [3.498, 4.658, 10.7], [1.104, 6.766, 10.64], [3.304, 0.086, 10.522], [6.309, 0.128, 5.779], [5.06, 5.32, 7.16], [8.423, 0.235, 11.071], [4.251, 5.974, 11.219], [3.351, 4.621, 9.09], [6.863, 2.955, 7.222], [2.055, 2.389, 6.548], [5.259, 1.881, 9.163], [5.384, 8.306, 11.875], [10.346, 6.828, 7.406], [1.585, 2.335, 8.106], [8.13, 5.674, 8.5], [2.074, 4.485, 11.411], [8.022, 1.753, 10.85], [6.573, 2.229, 11.432], [6.619, 6.899, 5.597], [8.747, 4.418, 12.102], [0.114, 1.82, 10.06], [6.201, 6.886, 9.778], [3.594, 10.123, 8.02], [2.75, 7.057, 5.76], [7.812, 5.316, 11.165], [6.128, 4.233, 9.646], [10.3, 8.918, 11.726], [6.418, 1.572, 5.02], [9.166, 7.465, 5.165], [6.661, 0.868, 17.504], [3.431, 10.082, 6.414], [10.021, 4.987, 5.655], [7.791, 7.989, 5.88], [2.642, 0.963, 6.05], [6.151, 4.342, 5.046], [6.517, 0.387, 7.364], [4.941, 7.373, 10.694], [6.816, 6.744, 14.959], [3.032, 9.444, 9.393], [5.572, 2.909, 10.378], [9.66, 3.036, 7.575], [7.067, 5.538, 9.732], [9.029, 7.041, 8.326], [10.364, 6.546, 5.795], [6.956, 3.012, 5.589], [6.589, 1.735, 8.25], [8.534, 3.008, 5.193], [9.867, 3.431, 6.0], [10.211, 5.065, 12.076], [9.146, 9.953, 12.321], [7.341, 9.453, 5.327], [5.99, 7.402, 24.974], [8.382, 9.15, 22.967], [3.182, 0.401, 24.921], [5.601, 8.083, 16.168], [5.66, 2.151, 23.163], [9.799, 0.397, 23.452], [5.989, 0.402, 24.974], [3.132, 9.152, 22.965], [0.043, 7.398, 19.403], [1.419, 10.278, 17.843], [1.278, 4.797, 17.775], [3.352, 2.154, 20.714], [0.434, 4.079, 19.356], [7.133, 9.15, 24.551], [9.232, 7.449, 21.215], [8.438, 2.239, 20.841], [4.548, 7.401, 23.447], [3.738, 6.029, 19.022], [2.877, 9.385, 20.95], [1.108, 8.867, 20.293], [6.613, 6.356, 20.202], [5.66, 5.65, 23.162], [3.132, 2.152, 22.965], [0.74, 0.398, 24.977], [3.132, 5.654, 22.965], [3.656, 0.005, 16.826], [8.43, 3.902, 24.926], [8.202, 5.437, 20.829], [1.885, 5.648, 24.552], [5.989, 3.902, 24.976], [0.41, 9.15, 23.164], [5.958, 6.267, 17.434], [7.134, 5.65, 24.552], [1.885, 2.149, 24.552], [9.424, 5.602, 19.214], [7.134, 2.15, 24.553], [0.74, 3.899, 24.98], [3.18, 3.901, 24.92], [7.913, 1.207, 15.015], [4.018, 7.412, 21.238], [8.381, 2.152, 22.968], [5.271, 7.436, 19.388], [1.86, 0.709, 20.681], [3.181, 7.401, 24.923], [9.797, 7.399, 23.452], [4.548, 3.902, 23.448], [4.381, 0.353, 21.334], [9.709, 3.94, 21.353], [4.334, 3.902, 21.352], [3.065, 5.467, 20.859], [0.409, 5.649, 23.165], [9.477, 6.922, 14.307], [8.943, 2.872, 11.64], [7.241, 3.717, 20.569], [0.409, 2.149, 23.167], [5.591, 0.075, 19.185], [1.222, 6.055, 20.341], [1.994, 3.68, 20.535], [0.741, 7.399, 24.977], [1.886, 9.148, 24.551], [9.797, 3.898, 23.453], [9.35, 9.192, 19.172], [8.43, 7.401, 24.927], [8.431, 0.4, 24.925], [7.253, 0.715, 20.184], [8.211, 9.303, 20.833], [4.549, 0.402, 23.449], [0.302, 0.342, 19.359], [5.66, 9.152, 23.161], [9.561, 0.344, 21.314], [8.381, 5.653, 22.967], [4.285, 1.556, 19.088], [7.837, 9.164, 16.149], [3.732, 5.123, 16.34], [8.224, 4.477, 13.646], [7.901, 9.356, 13.122], [5.409, 9.24, 14.689], [8.794, 5.342, 16.365], [3.85, 2.639, 16.605], [9.861, 2.24, 19.382], [5.382, 3.793, 18.449], [1.736, 2.169, 18.407], [5.917, 8.867, 17.945], [2.653, 1.504, 17.014], [4.877, 0.514, 12.662], [10.093, 0.613, 12.975], [7.984, 0.354, 16.464], [3.686, 7.677, 16.674], [6.316, 3.989, 15.853], [3.798, 9.134, 19.197], [2.679, 8.978, 17.587], [9.465, 0.697, 17.24], [8.314, 5.865, 14.859], [6.046, 9.517, 13.049], [2.273, 1.55, 12.42], [5.29, 4.648, 17.021], [2.538, 6.095, 17.525], [1.386, 7.55, 17.843], [0.58, 1.494, 11.776], [6.283, 8.951, 20.413]]}, "structure_after_r2SCAN": {"cell_angstrom": [10.5, 10.5, 30.0], "elements": "Si Si O O Si O Si O O O O O Si O O O Si O O O O Si O O Si O O O O O Si O O O O O O Si O O Si O O O Si O O O O O O Si O Si O O O Si O Si Si O Si Si Si Si Si O Si O Si O O O O Hf O Hf O O Hf O O Hf Hf Hf O Hf Hf O Hf O O O O O O O O Hf Hf O O O Hf Hf O Hf O O O O O Hf O O Hf Hf O O O Hf O O O O O Hf O O O Hf Hf O O O O Hf Hf Hf O O O O O O O O O O O O O O O Tc O O Tc O O O Ga O Tc Ga O Tc Ga O Ga O", "tags": "1110110010101001010011110011100110001110111001110010000001111010000001102221222211111211211112222121222122122211211222111121112111222122112121211111111111111111111111111111", "positions_angstrom": [[0.355, 8.18, 10.435], [0.742, 5.16, 10.878], [9.494, 7.819, 9.637], [8.092, 8.083, 7.487], [0.238, 2.892, 8.838], [2.606, 1.17, 15.904], [3.524, 4.917, 7.513], [3.116, 3.634, 6.568], [1.492, 9.086, 9.644], [4.098, 6.416, 5.021], [4.228, 3.288, 11.181], [0.769, 2.7, 5.592], [3.582, 0.582, 12.055], [2.774, 8.664, 5.991], [2.64, 6.227, 7.154], [7.839, 1.79, 9.268], [5.498, 5.743, 5.653], [0.283, 4.407, 9.501], [1.29, 6.825, 5.065], [4.812, 10.078, 5.585], [3.95, 8.096, 9.7], [3.509, 4.67, 10.704], [1.038, 6.735, 10.71], [3.482, 0.014, 10.578], [6.309, 0.128, 5.779], [5.06, 5.32, 7.16], [8.406, 0.166, 11.097], [4.244, 5.984, 11.235], [3.371, 4.633, 9.088], [6.863, 2.955, 7.222], [2.055, 2.389, 6.548], [5.216, 1.935, 9.079], [5.438, 8.258, 11.93], [10.346, 6.828, 7.406], [1.585, 2.335, 8.106], [8.13, 5.674, 8.5], [2.086, 4.471, 11.396], [7.916, 1.655, 10.875], [6.414, 1.996, 11.397], [6.619, 6.899, 5.597], [8.724, 4.372, 12.13], [0.122, 1.854, 10.094], [6.222, 6.847, 9.805], [3.594, 10.123, 8.02], [2.75, 7.057, 5.76], [7.906, 5.379, 11.188], [6.231, 4.174, 9.74], [10.287, 8.914, 11.757], [6.418, 1.572, 5.02], [9.166, 7.465, 5.165], [7.218, 0.72, 18.053], [3.431, 10.082, 6.414], [10.021, 4.987, 5.655], [7.791, 7.989, 5.88], [2.642, 0.963, 6.05], [6.151, 4.342, 5.046], [6.517, 0.387, 7.364], [4.982, 7.358, 10.73], [7.113, 6.702, 15.284], [3.099, 9.427, 9.424], [5.529, 2.863, 10.372], [9.66, 3.036, 7.575], [7.113, 5.519, 9.776], [9.029, 7.041, 8.326], [10.364, 6.546, 5.795], [6.956, 3.012, 5.589], [6.589, 1.735, 8.25], [8.534, 3.008, 5.193], [9.867, 3.431, 6.0], [10.242, 4.877, 12.105], [9.12, 9.927, 12.379], [7.341, 9.453, 5.327], [6.54, 7.131, 25.545], [8.933, 8.88, 23.538], [3.733, 0.13, 25.492], [5.961, 8.028, 16.599], [6.211, 1.88, 23.734], [10.35, 0.126, 24.023], [6.54, 0.131, 25.545], [3.683, 8.881, 23.535], [0.591, 7.108, 20.032], [1.963, 10.16, 18.378], [1.738, 4.678, 18.367], [4.004, 1.906, 21.289], [0.975, 3.873, 19.937], [7.684, 8.88, 25.122], [9.783, 7.179, 21.801], [9.076, 1.948, 21.384], [5.098, 7.13, 24.018], [4.284, 5.786, 19.56], [3.476, 9.115, 21.521], [1.671, 8.612, 20.922], [7.18, 6.059, 20.614], [6.211, 5.38, 23.733], [3.682, 1.881, 23.536], [1.291, 0.127, 25.548], [3.682, 5.383, 23.536], [4.427, -0.3, 17.468], [8.981, 3.631, 25.497], [8.706, 5.152, 21.394], [2.436, 5.377, 25.123], [6.54, 3.631, 25.547], [0.961, 8.879, 23.735], [6.355, 6.131, 17.754], [7.685, 5.379, 25.123], [2.436, 1.878, 25.123], [9.944, 5.35, 19.805], [7.685, 1.879, 25.123], [1.29, 3.628, 25.551], [3.731, 3.63, 25.491], [8.167, 1.286, 15.465], [4.598, 7.146, 21.79], [8.932, 1.881, 23.539], [5.833, 7.19, 19.863], [2.502, 0.47, 21.13], [3.732, 7.13, 25.494], [10.348, 7.128, 24.023], [5.099, 3.631, 24.019], [4.964, 0.075, 21.901], [10.294, 3.661, 21.895], [4.915, 3.663, 21.932], [3.65, 5.209, 21.405], [0.96, 5.378, 23.736], [9.612, 6.763, 14.26], [8.752, 2.838, 11.628], [7.828, 3.398, 21.156], [0.96, 1.878, 23.738], [6.178, -0.172, 19.72], [1.769, 5.751, 20.966], [2.653, 3.387, 20.909], [1.292, 7.128, 25.548], [2.437, 8.877, 25.122], [10.348, 3.628, 24.024], [9.92, 8.902, 19.75], [8.981, 7.13, 25.498], [8.982, 0.129, 25.496], [7.868, 0.432, 20.719], [8.757, 9.032, 21.404], [5.1, 0.132, 24.02], [0.893, -0.026, 19.972], [6.211, 8.881, 23.732], [10.132, 0.069, 21.897], [8.932, 5.382, 23.538], [4.993, 1.402, 19.68], [7.955, 9.128, 16.339], [4.154, 4.81, 16.917], [8.211, 4.459, 13.675], [7.914, 9.333, 13.23], [5.505, 8.888, 14.936], [9.243, 5.196, 16.371], [4.887, 2.332, 16.76], [10.563, 1.916, 19.908], [6.203, 3.594, 18.709], [2.705, 2.175, 18.438], [6.468, 8.633, 18.442], [3.589, 1.322, 17.256], [4.802, 0.269, 12.941], [10.059, 0.622, 12.986], [8.344, 0.265, 16.792], [4.115, 7.48, 17.213], [6.819, 4.082, 16.007], [4.352, 8.885, 19.757], [3.176, 8.817, 18.18], [9.918, 0.369, 17.394], [8.511, 5.737, 14.978], [6.043, 9.303, 13.302], [2.271, 1.369, 12.427], [5.828, 4.462, 17.337], [3.05, 5.919, 18.09], [1.925, 7.381, 18.505], [0.587, 1.413, 11.771], [6.848, 8.674, 20.93]]}, "run_times": ["melt and quench of 2 cells with the learned potential PET-MAD, 64 runs (172 atoms): 3,094 to 6,171 s each on 4 vCPUs (AMD EPYC, Intel Xeon).", "r²SCAN relaxation, 128 runs (172 atoms): 133 to 1,219 s each on 16 vCPUs (AMD EPYC, Intel Xeon).", "HSE06 single point, 4 runs (172 atoms): 680 to 1,584 s each on 16 vCPUs (AMD EPYC, Intel Xeon)."]}